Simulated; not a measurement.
{"property": "XPS core-level shifts at a defect", "host": "monoclinic HfO₂", "formula": "HfO2", "space_group": "P2_1/c", "defect": "S on a site of O next to a vacancy of O", "symbol": "S_O–v_O(-2)", "charge": -2, "series": ["Core-level shifts of S in monoclinic HfO₂", "Core-level shifts of the host's atoms around a guest on a site of O next to a vacancy of O in monoclinic HfO₂"], "method": "Every value is calculated by DFT, and not measured, in the plane-wave PAW program VASP 6.6.1. The cell has 144 sites, on a lattice from r²SCAN in our DFT code, with one mean-value k-point, a cutoff of 410 eV and the PAW files Hf_sv_GW, O and S_GW. The start is the lowest state of this charge in an earlier search of many sites, shapes and spins, in r²SCAN and HSE06. Its relaxation is in the meta-GGA r²SCAN, as a closed shell. That state's bonds, charges and core levels are used to choose at most three atoms, within 5.5 Å of the defect. On that structure, r²SCAN, the screened hybrid HSE06 and the GGA PBEsol give each one's binding energy as the difference of two total energies (ΔSCF), without and with a whole core hole. Its electron leaves the cell, the valence electrons relax, and the atoms and the other core electrons are held. The hole has no spin, and there is no spin–orbit coupling. Such an energy holds a constant of the PAW file, so only its shift is given, from a reference in the same supercell. Our own code aligns each cell with the perfect one by its far atoms' core levels, and takes out the potential of a charged defect's images, as Kumagai and Oba's point charges (Phys. Rev. B 89, 195205) in the crystal's calculated static permittivity. Bader charges are from critic2, with the smooth valence density summed in the whole density's basins, so they can differ from all-electron ones. The warm-ups start from neutral atoms' density, which in a charged cell draws a harmless warning from VASP's mixer (BRMIX).", "definitions": "A positive shift is to a higher binding energy. It's that between two peaks of one sample, with one Fermi level, in the limit of few defects. A defect that moves the Fermi level also moves all the peaks together, which isn't counted. A charged defect's own potential is counted, with no screening by free carriers or by a nearby defect of the other sign. The initial-state part is from the Kohn–Sham core level in the ground state, and the screening part is the rest, which is negative where the electrons screen the hole better than at the reference. The final state is the one that an SCF with a closed shell reached, and there are no satellites, widths or intensities. Few atoms lie beside a dilute defect, so a shift doesn't show that its peak could be seen. A small v is a vacancy.", "lab_check": "This method missed its lab check, whose mark was a mean miss of 25%. On 36 shifts of a host's atom with one or two known bonds changed, r²SCAN's mean miss was 0.63 eV, or 56% of the measured shifts' mean size (59% in HSE06 and 52% in PBEsol). Of the 34 that were measured at 0.3 eV or more, it gave 33 the right sign and 1 almost no shift, but it gave the smaller shift of Si–H in silicon the wrong sign. All are lines of O, C, Si, Ge or As, so no metal's line was checked, and none was measured at a lone defect in a bulk crystal. They are of the same bond at a surface, at an interface or in a film, where its strain, screening and charge differ. Our shift was too large in 13 of the 14 where our defect was charged (mostly O–H), and too small in 15 of the 22 where it was neutral. On 6 shifts between two forms of a guest, mostly in heavily doped or implanted samples, r²SCAN's mean miss was 2.55 eV (89%), with every sign right. Most of that miss is from two shifts in SiO₂ between forms of opposite charge, which it made about 2.5 times too large.", "known_error": "In our tests in r²SCAN, a cell about twice as large moved 35 shifts at 16 charged defects by a mean 0.02 eV (1.5% of their mean size) and at most 0.08, and 12 shifts at 6 neutral ones by a mean 0.04 eV (6%) and at most 0.15, at a deep defect in silicon. A cutoff of 600 eV with harder PAW files for the light elements moved 20 shifts by a mean 0.01 eV (0.7%). Like atoms' core levels in the perfect cells differ by up to 0.04 eV, and mostly by under 0.01, so a shift of under 0.1 eV means little. Searching 61 defects again, with three times the random moves, found a lower state at 7 of their 183 stable charges (4%).", "notes": ["In our tests on a few gas molecules, the frozen core of this PAW file for S made S 2p shifts about 6% larger than all-electron ΔSCF's in PySCF.", "In our tests on a few gas molecules, this PAW file for Hf, with its frozen core, made Hf 4f shifts from the HfO₂ molecule's line about 0.3 eV (19%) larger than all-electron ΔSCF's in PySCF."], "lines": [{"line": "S 2p", "atom": "S1", "which": "the defect's own S", "neighbours_in_r²SCAN": "4 Hf at 2.39 to 2.50 Å and 6 O at 2.54 to 3.04 Å", "Bader_charge_in_r²SCAN_e": -1.34, "against": "the line of S_O(0) in the same crystal", "shift_eV": {"r²SCAN": -0.33, "HSE06": -0.38, "PBEsol": -0.29}, "agreement_between_methods": "The three methods agree on the sign. They span 0.09 eV, or 27% of their mean size.", "parts_in_r²SCAN_eV": {"initial_state": -0.13, "screening": -0.2}, "alignment_and_images_included_in_r²SCAN_eV": -0.38, "reference_sites_in_r²SCAN": [{"neighbours": "5 Hf at 2.37 to 3.18 Å and 8 O at 2.68 to 3.00 Å", "Bader_charge_e": -1.11}]}, {"line": "Hf 4f", "atom": "Hf4", "which": "the Hf whose bonds the defect changes most, or one of several such, which is on or near a site of its own, 2.1 Å from the nearest part of the defect", "neighbours_in_r²SCAN": "5 O at 2.08 to 2.24 Å and 1 S at 2.41 Å", "Bader_charge_in_r²SCAN_e": 2.16, "against": "the line of Hf in the perfect crystal", "note": "With the hole the far atoms feel only part of the charge that they do of a hole in the perfect crystal (59% in r²SCAN, 61% in HSE06 and 61% in PBEsol). So some charge may have fallen towards that hole, or another final state may lie close by, and this shift is less sure.", "shift_eV": {"r²SCAN": -2.05, "HSE06": -2.19, "PBEsol": -1.8}, "agreement_between_methods": "The three methods agree on the sign. They span 0.39 eV, or 19% of their mean size.", "parts_in_r²SCAN_eV": {"initial_state": -0.89, "screening": -1.16}, "alignment_and_images_included_in_r²SCAN_eV": -0.29, "reference_sites_in_r²SCAN": [{"neighbours": "7 O at 2.04 to 2.25 Å", "Bader_charge_e": 2.65}]}, {"line": "O 1s", "atom": "O8", "which": "of the O at and around the defect, the one with the largest initial-state shift, which is on or near a site of its own, 2.5 Å from the nearest part of the defect", "neighbours_in_r²SCAN": "4 Hf at 2.02 to 2.37 Å and 1 S at 2.54 Å", "Bader_charge_in_r²SCAN_e": -1.33, "against": "the line of O on the same kind of site in the perfect crystal", "shift_eV": {"r²SCAN": -0.78, "HSE06": -0.79, "PBEsol": -0.71}, "shift_from_the_mean_line_of_all_its_sites_eV": {"r²SCAN": -0.54, "HSE06": -0.53, "PBEsol": -0.47}, "agreement_between_methods": "The three methods agree on the sign. They span 0.08 eV, or 11% of their mean size.", "parts_in_r²SCAN_eV": {"initial_state": -0.67, "screening": -0.11}, "alignment_and_images_included_in_r²SCAN_eV": -0.29, "reference_sites_in_r²SCAN": [{"is_this_atom's": true, "share": 0.5, "neighbours": "4 Hf at 2.14 to 2.25 Å", "Bader_charge_e": -1.35, "shift_from_the_mean_eV": 0.24}, {"share": 0.5, "neighbours": "3 Hf at 2.04 to 2.14 Å", "Bader_charge_e": -1.29, "shift_from_the_mean_eV": -0.24}]}], "structure_in_r²SCAN": {"shape": "One S lies between the sites, with 4 Hf at 2.39 to 2.50 Å and 6 O at 2.54 to 3.04 Å. A 3-fold site of O is empty, 1.26 Å from the S. A 3-fold site of O is empty, 1.98 Å from the S. The two empty sites are 2.79 Å apart. The empty site of O is of kind 2 of 2, which has 3 Hf at 2.04 to 2.14 Å in the perfect crystal. The empty site of O is of kind 2 of 2, which has 3 Hf at 2.04 to 2.14 Å in the perfect crystal.", "largest_force_eV_per_Å": 0.03, "triplet_above_the_closed_shell_at_this_structure_and_k_point_eV": 0.64, "nearest_and_most_shifted_atoms": {"columns": "atom, x, y and z (Å from the defect's middle), Bader charge (e), and initial-state shift (eV; Hf 4f, O 1s and S 2p) from its own site in the perfect crystal, or for one of the defect's own atoms from its reference", "rows": ["S1 0.233 -0.325 0.444 -1.34 -0.13", "Hf2 1.768 -1.297 -1.276 +2.23 -0.81", "Hf3 1.383 1.686 1.324 +2.45 -0.47", "Hf4 -1.129 1.241 -0.778 +2.16 -0.89", "Hf5 -1.599 -0.923 1.858 +2.23 -0.94", "Hf6 -0.626 -0.890 -3.428 +2.14 -0.75", "O7 -2.182 0.198 -2.422 -1.38 -0.17", "O8 2.709 0.146 0.105 -1.33 -0.67", "O9 1.080 -1.964 -3.163 -1.31 -0.23", "O10 0.589 2.375 -0.502 -1.31 -0.19", "O11 -2.765 0.092 0.144 -1.39 -0.34", "O12 0.079 -2.261 2.264 -1.29 -0.60", "O13 -0.752 -0.281 3.682 -1.32 -0.21", "O14 0.540 0.578 -4.172 -1.31 -0.23", "O15 0.209 3.194 2.080 -1.31 -0.31", "O16 0.694 -2.970 -0.623 -1.30 -0.45", "Hf17 -3.615 1.647 1.368 +2.55 -0.57", "Hf18 4.115 1.253 -0.843 +2.63 -0.54"]}, "references": {"S_O(0)": "One S lies 0.70 Å from a 3-fold site of O, with 4 Hf at 2.37 to 3.05 Å and 8 O at 2.68 to 3.00 Å. The site of O that holds S is of kind 2 of 2, which has 3 Hf at 2.04 to 2.14 Å in the perfect crystal."}, "primitive_cell_Å": ["5.1136 0.0000 -0.0068", "0.0000 5.1816 0.0000", "-0.8647 0.0000 5.2237"], "supercell_matrix": [[-1, 2, -1], [1, 2, 1], [2, -1, -1]], "nearest_image_Å": 12.4}, "run_times": ["r²SCAN relaxation in VASP, with core levels and a triplet's single point, 2 runs (143 to 144 atoms): 564 to 812 s each on 16 vCPUs (AMD EPYC).", "r²SCAN relaxation of the perfect cell in VASP, with core levels and Bader charges (144 atoms): 341 s on 16 vCPUs (AMD EPYC).", "r²SCAN single point in VASP, and its Bader charges in critic2, 3 runs (143 to 144 atoms): 274 to 348 s each on 16 vCPUs (AMD EPYC).", "r²SCAN single points without a core hole and with each, in VASP, from a semilocal warm-up, 4 runs (143 to 144 atoms): 305 to 1,821 s each on 16 vCPUs (AMD EPYC, Intel Xeon).", "HSE06 single point without a core hole, in VASP, from a semilocal warm-up, 3 runs (143 to 144 atoms): 1,096 to 2,037 s each on 16 vCPUs (Intel Xeon).", "HSE06 single point with a core hole, in VASP, from a semilocal warm-up, 7 runs (143 to 144 atoms): 1,254 to 2,050 s each on 16 vCPUs (AMD EPYC, Intel Xeon).", "PBEsol single points without a core hole and with each, in VASP, from a semilocal warm-up, 4 runs (143 to 144 atoms): 185 to 585 s each on 16 vCPUs (AMD EPYC, Intel Xeon).", "PBEsol single point without a core hole, in VASP, from a semilocal warm-up (144 atoms): 222 s on 16 vCPUs (AMD EPYC)."]}